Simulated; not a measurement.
{"formula": "Hf2AgC", "space_group": "Cmcm", "property": "orbital make-up of the electronic states", "method": {"name": "r²SCAN, with Löwdin's projections of the states", "program": "our DFT code", "known_error": "In our tests on 61 crystals, our DFT code and VASP agreed within 0.05 eV on a centre and 1 point on a share nine times in ten, but another choice of orbitals often changes a share by 10 to 60% of itself, and typically moves a centre by 0.1 eV, or by 0.3 for an early metal's d and 0.7 for a metal's p."}, "notes": ["Our DFT code projects the states on free atoms' orbitals, made orthogonal by Löwdin's method, and our own script averages over energy, so counts and shares are approximate.", "A shell's centre is the mean energy of the middle 80% of its filled states, over all its element's atoms, and its marks are the means around their 10% and 90% points. Its count includes its share of the bonds, so a formally empty shell has one too.", "Energies are from the Fermi level, and states are counted down to −12 eV, or −17 for Hf 5d and C 2p. A shell may have gaps between its marks, so its centre is a mean and needn't be a level. Weight in a distant band can pull a mark far out, and the centre too.", "Densities of states are of both spins, and are converged to about 5%, except beside narrow peaks and in dips. Those at the Fermi level are averaged over about 0.1 eV, so beside a steep edge they take in its tail.", "The rest of the states lies in shells that aren't named, such as most elements' outer s, or in no orbital, as between the atoms. Most metals' empty p shells aren't projected on, so their neighbours' counts and shares take in part of that weight.", "These states are calculated without spin–orbit coupling, which would split Hf 5d."], "structure": {"cell": {"a": 3.228, "b": 17.372, "c": 4.624}, "sites": [["Hf", "4c", 0, 0.1079, 0.25], ["Hf", "4c", 0, 0.2894, 0.25], ["Ag", "4c", 0, 0.4569, 0.25], ["C", "4c", 0, 0.6973, 0.25]], "relaxed_in": "r²SCAN", "starting_structure": "a calculated one from the Alexandria database"}, "values": {"filled_shells": {"Hf 5d": {"electrons_per_atom": 2.9, "centre_eV": -2.66, "lower_mark_eV": null, "upper_mark_eV": -0.4}, "Ag 4d": {"electrons_per_atom": 9.7, "centre_eV": -5.11, "lower_mark_eV": -6.0, "upper_mark_eV": -4.0}, "C 2p": {"electrons_per_atom": 3.3, "centre_eV": -3.45, "lower_mark_eV": -5.4, "upper_mark_eV": -2.2}}, "states_at_the_fermi_level_per_eV_per_atom": 0.49, "mean_states_per_eV_per_atom_in_ranges_from_the_fermi_level": {"−1.5 to 0 eV": 0.52, "−0.3 to 0 eV": 0.53, "0 to 0.3 eV": 0.39, "0 to 1.5 eV": 0.39}, "shares_at_the_fermi_level_percent": {"Hf 5d": 75, "C 2p": 5, "Ag 4d": 3, "the rest": 17}, "states_at_the_fermi_level_per_eV_per_atom_of_its_element": {"Hf 5d": 0.73, "Ag 4d": 0.052, "C 2p": 0.091}}, "ground_state": {"method": "r²SCAN", "program": "our DFT code", "energy_above_hull_meV_per_atom": 30, "magnetic_order": "none"}, "notes_on_the_results": {"notes": ["Part of Hf 5d lies far down, among the s bands, which pull its lower mark down to −7.6 eV, so that isn't given as a value.", "Within 1.5 eV of the Fermi level the density of states, per eV and atom and averaged over about 0.1 eV, is highest (0.81) at the upper end of that range. Within 1.5 eV of the Fermi level it is lowest (0.26) at the lower end of that range."]}, "run_times": {"this_property": ["Our DFT code, r²SCAN single point with density of states (8 atoms, 968 k-points, 6,174-point k-mesh for the density of states): 46 s on 16 vCPUs (AMD EPYC)."]}}